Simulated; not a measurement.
{"formula": "SiS2", "space_group": "Ibam", "property": "large polarons", "method": {"name": "r²SCAN+rVV10, by Fröhlich's model and Feynman's solution of it, from the band masses, the Born charges and the vibrations at Γ, with the response to a field in r²SCAN", "program": "dft", "known_error": "In our tests on six simple semiconductors and halides, the electrons' coupling lay within 20% of the value that follows from measurements in five (listed by Devreese, arXiv:cond-mat/0004497) and was half of it in CuCl (whose measured phonon we took from memory), and holes, edges of d or f bands and compounds of Pb, Bi or Po weren't tested."}, "notes": ["Masses are in electron masses, at the polar phonons' energy from each band edge, and α is the Fröhlich coupling. The model leaves out short-range forces, which can trap a carrier whatever its α.", "Here k is in the reciprocal vectors of the cell that is given.", "The remaining notes are on the crystal's structure and ground state.", "The crystal lies 7 meV per atom above another structure of this formula, one from the Materials Project in space group P2_1/c, whose strongest bonds, judged by their lengths, form layers.", "A real form can lie above another if it is made at high pressure or temperature. DFT can also misrank two forms, as r²SCAN puts rutile above anatase, and hcp Co above bcc.", "The gap in r²SCAN+rVV10 is typically 20 to 30% too narrow, by our tests."], "caution": "The crystal's structure or ground state is in some doubt; see the notes after the results.", "values": {"electron_frohlich_coupling": 0.692, "electron_polaron_binding_meV": 47, "electron_polaron_mass_m_e": 1.0, "hole_frohlich_coupling": 0.92, "hole_polaron_binding_meV": 63, "hole_polaron_mass_m_e": 2.2, "mean_longitudinal_polar_phonon_meV": 67}, "structure": {"cell": {"a": 5.537, "b": 9.542, "c": 5.524}, "sites": [["Si", "4a", 0, 0, 0.25], ["S", "8j", 0.211, 0.1185, 0]], "relaxed_in": "r²SCAN+rVV10", "starting_structure": "a calculated one from the Alexandria database"}, "ground_state": {"method": "r²SCAN+rVV10", "program": "dft", "energy_above_hull_meV_per_atom": 7, "magnetic_order": "none"}, "notes_on_the_results": {"notes": ["ε∞ is 3.93 and ε₀ is 5.08, and 1/ε∞ − 1/ε₀, as a mean over directions, is 0.0499. The longitudinal polar modes that screen most lie between 61 and 75 meV.", "Electrons, at a point near k = (0, 1, 0.17): the conductivity mass is 0.91, and α uses ⟨√m⟩² = 0.90. Summed over the polar modes, α is 0.69, and with a mean phonon of 68 meV the length √(ħ/2mω) is 7.9 Å. The polaron is bound by 47.3 meV, and its mass is 1.0.", "Holes, at a point near k = (0.55, 0, 0): the conductivity mass is 1.8, and α uses ⟨√m⟩² = 1.9. Summed over the polar modes, α is 0.92, and with a mean phonon of 67 meV the length √(ħ/2mω) is 5.5 Å. That is only a few atomic spacings, so the model's values are rough. The polaron is bound by 62.6 meV, and its mass is 2.2. With the band's anisotropy, the coupling adds to the polaron's mass, to first order, as α = 1.14 would in a round band. By direction and band, the masses run from about 1.2 to 8.9 or more, so one mass stands for them only roughly.", "Each band within 0.12 eV of an edge is calculated out to 0.4 Å⁻¹ from it, and interpolated smoothly between the calculated directions. The conductivity mass is from the carriers' mean squared speed in those bands, by Boltzmann's weights. Their kT is set to two fifths of the phonons' energy, so that a parabolic band's current would be carried at that energy.", "For the coupling and the range of masses, a band is taken as a parabola in each direction, which understates α and the polaron's mass where it flattens further out. Where it doesn't reach the phonons' energy, the parabola is fitted where it comes nearest to that, and is rough. In the coupling, a split-off band counts by its Boltzmann factor at 300 K, or is left out if it's over 0.04 eV away and flat in some direction. A polaron's mass is the conductivity mass times the factor that Feynman's whole solution gives for the ellipsoid that best fits its band.", "The remaining notes are on the crystal's structure and ground state.", "The crystal's relaxation moved far from the starting structure."]}, "run_times": {"this_property": ["r²SCAN+rVV10 finite-difference Γ-point phonons with their ground state (6 atoms, 72 k-points): 43 s on 16 vCPUs (AMD EPYC).", "r²SCAN DFPT permittivity and Born charges with their ground state (6 atoms, 72 k-points, 288-point k-mesh for the field's response in a reduced basis): 59 s on 4 vCPUs (AMD EPYC).", "r²SCAN+rVV10 single point with band energies, 4 runs (6 atoms, 72 k-points): from 8 s (bands at 98 k-points) to 12 s (bands at 106 k-points) on 4 vCPUs, summing to 41 s.", "Together these used 18 vCPU-minutes."]}}